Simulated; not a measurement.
{"formula": "BaIrIn5", "space_group": "P4/mmm", "property": "electric field gradients and quadrupole couplings", "method": {"name": "r²SCAN", "program": "dft", "known_error": "These runs use's own PAW data, which differ from the ground state's."}, "notes": ["The gradients are for atoms at rest. Vzz is the tensor's principal value of largest size. A coupling is the size of eQVzz/h, for the isotope's tabulated quadrupole moment Q (Stone, IAEA, INDC(NDS)-0833, 2021). A site's number counts its element's sites in the structure's order.", "Spin–orbit coupling is left out, which can move the gradients at and beside Ir and In. In our tests it moved some heavy elements' by next to nothing, and Bi's in Bi₂Se₃ by over half.", "At Ba, In1 and In2, a coarser mesh of k-points may change the gradient by up to a quarter, or by 0.04 × 10²¹ V/m² where it is small."], "caution": "Some of these results are doubtful; see the notes after them.", "values": {"sites": {"Ba": {"Vzz_1e21_V_per_m2": 2.35, "asymmetry": 0.0, "isotope": "137Ba", "quadrupole_coupling_size_MHz": 13.4, "highest_NQR_line_MHz": 6.7}, "Ir": {"Vzz_1e21_V_per_m2": -1.59, "asymmetry": 0.0, "Vzz_axis": "along c", "isotope": "191Ir", "quadrupole_coupling_size_MHz": 31.4, "highest_NQR_line_MHz": 15.7}, "In1": {"Vzz_1e21_V_per_m2": 4.36, "asymmetry": 0.0, "isotope": "115In", "quadrupole_coupling_size_MHz": 81.4, "highest_NQR_line_MHz": 13.6}, "In2": {"Vzz_1e21_V_per_m2": 21.5, "asymmetry": 0.42, "isotope": "115In", "quadrupole_coupling_size_MHz": 402, "highest_NQR_line_MHz": 66.1}}}, "structure": {"cell": {"a": 4.803, "c": 7.864}, "sites": [["Ba", "1a", 0, 0, 0], ["Ir", "1b", 0, 0, 0.5], ["In", "1c", 0.5, 0.5, 0], ["In", "4i", 0, 0.5, 0.3139]], "relaxed_in": "r²SCAN", "starting_structure": "a calculated one from the Alexandria database"}, "ground_state": {"method": "r²SCAN", "program": "dft", "energy_above_hull_meV_per_atom": 93, "magnetic_order": "none"}, "notes_on_the_results": {"notes": ["At Ir, a coarser mesh of k-points changes the gradient by 9%.", "By Löwdin's projections in the DFT code, Ir's d orbitals hold 8.21 electrons, and dxy + dx²−y² − (dxz + dyz)/2 − dz² is −0.07, with z along the axis of Vzz. These counts move charge from anions to cations, so they compare only between sites with like neighbours, and to about 0.03 electron. A positive imbalance makes Vzz more positive, but uneven p orbitals, which aren't counted, often outweigh it.", "The gradient at Ir is less sure than the known error says."]}, "run_times": {"this_property": ["r²SCAN single point with electric field gradients (7 atoms, 2,268 k-points): 56 s on 4 vCPUs (Intel Xeon).", "r²SCAN single point with electric field gradients on a coarser k-mesh as a check (7 atoms, 1,000 k-points): 17 s on 4 vCPUs (Intel Xeon).", "r²SCAN single point (7 atoms, 500 k-points): 32 s on 4 vCPUs (Intel Xeon).", "Together these used 7.0 vCPU-minutes."]}}